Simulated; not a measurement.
{"formula": "Sr2Pd3PtSi4", "space_group": "P-4m2", "property": "electric field gradients and quadrupole couplings", "method": {"name": "r²SCAN", "program": "our DFT code", "known_error": "These runs use's own PAW data, which differ from the ground state's."}, "notes": ["The gradients are for atoms at rest. Vzz is the tensor's principal value of largest size. A coupling is the size of eQVzz/h, for the isotope's tabulated quadrupole moment Q (Stone, IAEA, INDC(NDS)-0833, 2021). A site's number counts its element's sites in the structure's order.", "Spin–orbit coupling is left out, which can move the gradients at and beside Pt. In our tests it moved some heavy elements' by next to nothing, and Bi's in Bi₂Se₃ by over half.", "We haven't compared a gradient at Pt with measurement, so the known error doesn't cover it."], "caution": "Some of these results are doubtful; see the notes after them.", "values": {"sites": {"Sr": {"Vzz_1e21_V_per_m2": 1.23, "asymmetry": 0.52, "isotope": "87Sr", "quadrupole_coupling_size_MHz": 9.11, "highest_NQR_line_MHz": 1.48}, "Pd1": {"Vzz_1e21_V_per_m2": 5.2, "asymmetry": 0.0, "isotope": "105Pd", "quadrupole_coupling_size_MHz": 83.0, "highest_NQR_line_MHz": 24.9}, "Pd2": {"Vzz_1e21_V_per_m2": -1.71, "asymmetry": 0.11, "isotope": "105Pd", "quadrupole_coupling_size_MHz": 27.4, "highest_NQR_line_MHz": 8.19}, "Pt": {"Vzz_1e21_V_per_m2": 4.43, "asymmetry": 0.0, "Vzz_axis": "along c"}, "Si1": {"Vzz_1e21_V_per_m2": -4.23, "asymmetry": 0.0}, "Si2": {"Vzz_1e21_V_per_m2": -4.24, "asymmetry": 0.0}, "Si3": {"Vzz_1e21_V_per_m2": 0.54, "asymmetry": 0.23}}}, "structure": {"cell": {"a": 4.266, "c": 10.16}, "sites": [["Sr", "2g", 0, 0.5, 0.2547], ["Pd", "1a", 0, 0, 0], ["Pd", "2g", 0, 0.5, 0.6237], ["Pt", "1b", 0.5, 0.5, 0], ["Si", "1c", 0.5, 0.5, 0.5], ["Si", "1d", 0, 0, 0.5], ["Si", "2g", 0, 0.5, 0.877]], "relaxed_in": "r²SCAN", "starting_structure": "a calculated one from the Alexandria database"}, "ground_state": {"method": "r²SCAN", "program": "our DFT code", "energy_above_hull_meV_per_atom": 37, "magnetic_order": "none"}, "notes_on_the_results": {"notes": ["At Pt, a coarser mesh of k-points changes the gradient by 13%.", "By Löwdin's projections in our DFT code, Pt's d orbitals hold 8.97 electrons, and dxy + dx²−y² − (dxz + dyz)/2 − dz² is −0.09, with z along the axis of Vzz. These counts move charge from anions to cations, so they compare only between sites with like neighbours, and to about 0.03 electron. A positive imbalance makes Vzz more positive, but uneven p orbitals, which aren't counted, often outweigh it.", "The gradient at Pd1, Pd2 and Pt is what is left of large parts that cancel. In our repeats of gradients over 0.3 × 10²¹ V/m² that passed our other checks, our DFT code's and VASP's sizes differed by over a quarter at 3 of 36 sites of Pd.", "At Sr, Pd1, Pd2, Si1, Si2 and Si3, a coarser mesh of k-points may change the gradient by up to a quarter, or by 0.04 × 10²¹ V/m² where it is small."]}, "run_times": {"this_property": ["Our DFT code, r²SCAN single point with electric field gradients (10 atoms, 2,250 k-points): 3.4 min on 4 vCPUs (Intel Xeon).", "Our DFT code, r²SCAN single point with electric field gradients on a coarser k-mesh as a check (10 atoms, 968 k-points): 65 s on 4 vCPUs (Intel Xeon).", "Our DFT code, r²SCAN single point (10 atoms, 486 k-points): 36 s on 4 vCPUs (AMD EPYC).", "Together these used 20 vCPU-minutes."]}}